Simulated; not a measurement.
{"formula": "Ni4Pt7", "space_group": "P-1", "property": "Bader charges", "method": {"name": "r²SCAN, with Bader's analysis of the density", "program": "our DFT code", "known_error": "In our tests on over 100 crystals, our DFT code's and VASP's mean charges of an element differed by 0.01 e in the median, and by about 0.3 e at most, in perchlorates, where our DFT code's match a calculation with all the electrons."}, "notes": ["Sites are numbered by element in the order of the structure's list, and are given only where an element's atoms differ by 0.05 e or more.", "A Bader charge is not an oxidation state: in a salt it's usually smaller, and in an alloy it also counts how the atoms share the space.", "Our own script averages the atoms' charges, and gives any maximum of the density on a bond between two like atoms of a non-metal or metalloid to those atoms.", "Electrons between the atoms, as in an electride, count as an atom's unless the density has a maximum there.", "The values leave out spin–orbit coupling.", "The remaining notes are on the crystal's structure and ground state.", "r²SCAN can give a metal moments that are too large, or that the real one lacks, and can choose the wrong order."], "values": {"mean_charges_e": {"Ni": 0.46, "Pt": -0.27}, "charges_of_unlike_sites_e": {"Pt1": -0.3, "Pt2": -0.31, "Pt3": -0.26, "Pt4": -0.21}, "mean_basin_volumes_Å3": {"Ni": 10.3, "Pt": 16.0}}, "structure": {"cell": {"a": 4.627, "b": 4.706, "c": 7.163, "alpha": 95.98, "beta": 90.16, "gamma": 99.33}, "sites": [["Ni", "2i", 0.0936, 0.5437, 0.1839], ["Ni", "2i", 0.1842, 0.0929, 0.3641], ["Pt", "1a", 0, 0, 0], ["Pt", "2i", 0.2625, 0.6436, 0.5451], ["Pt", "2i", 0.3623, 0.1808, 0.7237], ["Pt", "2i", 0.4466, 0.7196, 0.9079]], "relaxed_in": "r²SCAN", "starting_structure": "a calculated one from the Alexandria database"}, "ground_state": {"method": "r²SCAN", "program": "our DFT code", "energy_above_hull_meV_per_atom": 41, "magnetic_order": "ferromagnetic"}, "repeats": [{"of": "Bader's analysis", "report": ["The program critic2 divided VASP's r²SCAN density of our DFT code's structure among the atoms by Bader's method.", "Bader charges, in e, as each element's mean: Ni +0.47 and Pt −0.27.", "Where an element's atoms differ, their charges by site are: Pt1 −0.30, Pt2 −0.31, Pt3 −0.26 and Pt4 −0.21."]}], "run_times": {"this_property": ["Our DFT code, r²SCAN single point with Bader charges (11 atoms, 560 k-points, spin-polarised): 2.5 min on 16 vCPUs (AMD EPYC)."]}}